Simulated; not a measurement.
{"material": "amorphous Sn₆₂Ga₂₆W₁₂ oxide", "family": "amorphous oxide semiconductors", "design": {"base": "Sn", "second": "Ga", "second_percent": 26, "third": "W", "third_percent": 12, "fourth": null, "fourth_percent": 0}, "nominal_atomic_percent": {"Ga": 8.7, "O": 66.56, "Sn": 20.74, "W": 4.01}, "method": "One cell of this glass, which learned potentials quenched from the melt and DFT then relaxed. One cell's values scatter about the glass's. Springs kept the hot anions from pairing. So fast a quench leaves more disorder than a real glass has, and the composition may really crystallise or unmix. VASP then calculated the cells in r²SCAN+rVV10 at one k-point, without spin. A cell counts as relaxed if no force is over 0.15 eV/Å. A learned potential proposes how the ions follow a strain or a field, and directions in which it slides are pinned. That can leave one cell's modulus a fifth too high. The moduli are Voigt's averages, an upper bound. Neighbours are counted within 1.32 times the cation's usual distance to its three nearest anions, and their means are over the cations. The mean bond length averages each kind of bond's median. The formation energy is from the elements' crystals and molecules, whose runs had their own cutoff and k-meshes, with no correction. The electrons' responses are plain r²SCAN's. ε∞ is from our DFT code, by perturbation theory on a 3×3×3 mesh, with the cells as VASP had relaxed them. The ions' part of κ is VASP's, with Born charges from a finite field at one k-point. The spectrum is VASP's, of independent electrons on a 3×3×3 mesh, with the empty bands raised by HSE06's shift. Tauc's line is fitted where α is 30,000 to 200,000 per cm, and no gap is given where it ends well below the cells' lowest transitions. The index is at 633 nm, from our DFT code's ε∞, with that spectrum's dispersion.", "check_against_measurements": {"summary": "Against measurements on dense films and bulk glasses of oxides and oxynitrides, this method's mean error, and its root-mean-square error in a change, were: density 1% low and 5% (45 cases); Young's modulus 18% low and 21% (29 cases); index 1% high and 3% (34 cases); dielectric constant κ 3% low and 37% (76 cases); Tauc gap 13% low and 23% (31 cases, and 1 with no value). Over amorphous materials of all sorts, they were 1% high and 2% for 50 bond lengths, and 1% high and 13% for 53 coordination numbers. No formation energy or thermal conductivity was compared. Those cases had ε∞ from VASP's finite field at one k-point, so the index and κ with our DFT code's ε∞ haven't been compared with measurements.", "properties": {"density": {"bar": "met", "least_change_taken_as_resolved": "12%"}, "Young's modulus": {"bar": "missed, with an error in a change of 21% (23% among films), against a bar of 11% and 64% for predicting no change", "least_change_taken_as_resolved": "26%"}, "refractive index": {"bar": "missed, with an error in a change of 4.1% among films, against a bar of 3.5% and 19% for predicting no change", "least_change_taken_as_resolved": "7%"}, "dielectric constant κ": {"bar": "missed, with an error in a change of 37% (45% among films), against a bar of 15% and 90% for predicting no change", "least_change_taken_as_resolved": "57%"}, "mean bond length": {"bar": "missed, with an error in a change of 2.7% among films, against a bar of 2% and 22% for predicting no change", "least_change_taken_as_resolved": "4%"}, "mean coordination number": {"bar": "missed, with an error in a change of 13% (15% among films), against a bar of 10% and 69% for predicting no change", "least_change_taken_as_resolved": "17%"}}}, "atoms_in_the_cell": {"Ga": 8, "O": 66, "Sn": 21, "W": 4}, "density_g_per_cm3": 6.303, "youngs_modulus_gpa": 111.875, "mean_coordination": 5.606, "mean_bond_length_angstrom": 2.018, "formation_energy_ev_per_atom": -1.843, "static_dielectric_constant": 13.969, "refractive_index": 2.054, "tauc_gap_ev": 3.21, "bulk_modulus_gpa": 87.584, "shear_modulus_gpa": 43.46, "electronic_dielectric_constant": 4.041, "hse06_gap_between_levels_at_gamma_ev": 2.843, "failures": [], "structure_from_the_learned_potential": {"cubic_cell_side_angstrom": 10.892, "positions_angstrom": {"Ga": [[10.205, 2.15, 3.712], [0.755, 5.538, 3.53], [5.182, 0.432, 4.845], [8.472, 4.45, 1.682], [3.176, 8.905, 1.12], [2.03, 8.824, 8.938], [2.507, 0.808, 2.529], [10.681, 3.908, 6.312]], "O": [[3.827, 10.575, 0.44], [5.547, 1.89, 0.85], [3.034, 4.801, 10.795], [1.845, 6.613, 4.538], [0.801, 1.65, 2.717], [5.124, 6.665, 10.172], [5.407, 7.155, 6.268], [2.79, 2.523, 9.044], [2.697, 3.17, 6.532], [8.872, 4.581, 8.596], [8.176, 1.72, 8.586], [6.161, 3.092, 6.892], [0.587, 8.564, 7.83], [6.626, 10.523, 10.713], [6.345, 10.044, 3.925], [8.893, 3.142, 6.309], [5.567, 2.264, 4.436], [7.09, 0.935, 2.42], [5.636, 3.52, 9.6], [0.387, 3.892, 10.366], [2.086, 9.891, 2.364], [4.818, 3.913, 2.121], [6.865, 5.129, 0.647], [0.484, 2.524, 5.198], [3.131, 10.315, 8.576], [9.409, 5.668, 0.433], [7.388, 3.537, 2.922], [9.191, 10.25, 9.857], [10.241, 7.508, 5.898], [7.573, 5.53, 5.426], [5.539, 8.733, 8.53], [7.916, 7.661, 10.476], [4.646, 9.601, 5.67], [2.413, 0.827, 4.458], [5.137, 8.699, 1.305], [9.109, 10.47, 6.896], [2.975, 7.571, 7.682], [1.035, 0.419, 6.924], [10.623, 8.609, 0.696], [2.292, 7.43, 2.021], [8.332, 6.085, 2.748], [2.469, 1.882, 0.908], [3.763, 4.883, 8.115], [7.74, 8.169, 4.848], [1.091, 6.181, 9.499], [10.735, 1.473, 10.698], [0.226, 3.024, 7.958], [0.967, 5.23, 7.018], [9.634, 0.085, 1.717], [4.387, 0.693, 2.95], [10.342, 4.917, 4.69], [6.693, 5.908, 8.266], [2.693, 8.022, 10.469], [6.436, 0.334, 6.396], [1.282, 4.844, 1.932], [8.848, 1.138, 4.48], [1.243, 10.326, 10.215], [9.906, 3.364, 2.308], [8.265, 2.961, 10.874], [10.586, 7.138, 3.029], [5.206, 7.44, 3.591], [7.94, 8.899, 2.082], [3.938, 1.098, 6.517], [5.161, 1.119, 8.889], [1.581, 8.995, 5.414], [10.289, 9.712, 4.122]], "Sn": [[2.781, 0.801, 10.078], [7.502, 4.498, 7.02], [6.739, 1.764, 10.09], [4.453, 2.908, 7.863], [4.882, 10.435, 7.582], [8.431, 10.362, 3.321], [1.727, 4.389, 8.782], [9.744, 2.813, 9.453], [6.129, 8.53, 10.441], [7.894, 5.716, 9.92], [9.113, 7.459, 1.429], [0.716, 2.944, 1.174], [5.605, 10.695, 1.577], [1.364, 7.117, 6.475], [4.742, 6.701, 8.127], [9.002, 6.558, 4.606], [1.802, 6.305, 0.43], [4.962, 4.701, 0.202], [1.152, 8.502, 3.508], [10.667, 9.596, 6.214], [8.182, 1.254, 6.554]], "W": [[5.898, 8.251, 4.906], [1.996, 1.58, 5.984], [10.38, 10.426, 0.158], [5.94, 2.582, 2.713]]}}, "structure_relaxed_by_dft": {"cubic_cell_side_angstrom": 10.846, "positions_angstrom": {"Ga": [[10.136, 2.13, 3.697], [0.769, 5.508, 3.522], [5.102, 0.437, 4.826], [8.426, 4.437, 1.663], [3.184, 8.844, 1.128], [2.006, 8.79, 8.913], [2.487, 0.815, 2.521], [10.64, 3.899, 6.279]], "O": [[3.841, 10.528, 0.46], [5.513, 1.894, 0.858], [2.999, 4.808, 10.723], [1.848, 6.581, 4.539], [0.804, 1.661, 2.715], [5.101, 6.645, 10.144], [5.409, 7.111, 6.245], [2.783, 2.503, 8.977], [2.741, 3.155, 6.456], [8.871, 4.566, 8.52], [8.134, 1.701, 8.56], [6.186, 3.03, 6.868], [0.558, 8.517, 7.82], [6.599, 10.489, 10.692], [6.242, 9.99, 3.827], [8.853, 3.132, 6.259], [5.552, 2.264, 4.437], [7.08, 0.966, 2.425], [5.599, 3.504, 9.553], [0.386, 3.87, 10.301], [2.064, 9.848, 2.34], [4.781, 3.928, 2.121], [6.839, 5.12, 0.627], [0.481, 2.503, 5.176], [3.134, 10.258, 8.544], [9.402, 5.644, 0.417], [7.349, 3.562, 2.94], [9.121, 10.171, 9.872], [10.176, 7.476, 5.895], [7.523, 5.556, 5.392], [5.537, 8.694, 8.498], [7.894, 7.619, 10.407], [4.582, 9.519, 5.618], [2.337, 0.749, 4.459], [5.124, 8.638, 1.322], [9.124, 10.499, 6.947], [2.97, 7.554, 7.646], [1.057, 0.39, 6.941], [10.622, 8.543, 0.692], [2.298, 7.371, 2.036], [8.272, 6.087, 2.718], [2.458, 1.886, 0.887], [3.757, 4.873, 8.056], [7.715, 8.211, 4.772], [1.051, 6.173, 9.438], [10.66, 1.463, 10.668], [0.249, 2.974, 7.902], [0.982, 5.2, 6.986], [9.641, 0.071, 1.771], [4.348, 0.735, 2.948], [10.282, 4.902, 4.664], [6.661, 5.863, 8.229], [2.692, 7.976, 10.424], [6.422, 0.24, 6.337], [1.257, 4.823, 1.908], [8.787, 1.111, 4.488], [1.248, 10.294, 10.179], [9.844, 3.34, 2.29], [8.236, 2.983, 10.813], [10.539, 7.115, 3.014], [5.139, 7.376, 3.57], [7.892, 8.894, 2.006], [3.938, 1.065, 6.453], [5.145, 1.104, 8.842], [1.58, 8.959, 5.402], [10.238, 9.665, 4.124]], "Sn": [[2.821, 0.799, 10.034], [7.476, 4.489, 6.96], [6.703, 1.758, 10.064], [4.443, 2.905, 7.802], [4.864, 10.367, 7.539], [8.382, 10.288, 3.328], [1.735, 4.379, 8.753], [9.712, 2.787, 9.385], [6.118, 8.5, 10.414], [7.888, 5.676, 9.858], [9.072, 7.434, 1.398], [0.703, 2.936, 1.163], [5.604, 10.632, 1.629], [1.357, 7.088, 6.463], [4.724, 6.683, 8.104], [8.964, 6.561, 4.564], [1.741, 6.299, 0.42], [4.929, 4.69, 0.202], [1.154, 8.468, 3.502], [10.618, 9.56, 6.211], [8.105, 1.261, 6.53]], "W": [[5.846, 8.207, 4.869], [1.978, 1.562, 5.969], [10.349, 10.378, 0.181], [5.913, 2.587, 2.708]]}}, "run_times": ["melt and quench on the learned potential PET-MAD-S 1.6, 6 runs (96 to 104 atoms): 8,340 to 12,938 s each on 4 vCPUs (AMD EPYC).", "r²SCAN response to a field in our DFT code, 4 runs (96 to 104 atoms): 29 to 36 s each on one H100."]}